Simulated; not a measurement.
{"material": "amorphous SiO₂/largely crystalline HfO₂ with an oxide layer of 75% Gd and 25% Ca", "family": "dipole layers between amorphous silica and largely crystalline hafnia", "design": {"dopant": "Gd", "codopant": "Ca", "share": 25}, "added_cations_1e14_per_cm2": {"Ca": 1.81, "Gd": 5.44}, "method": "Learned potentials made this structure. NEP89 quenched the two films, and PET-MAD relaxed them, and then, with every mass set to 25 u, melted the middle of the stack at 5000 K, held it at 3200 K for 4.5 ps, cooled it to 1400 K in 9 ps and then to 100 K, and relaxed it. r²SCAN in VASP at 420 eV (PAW, Γ point, dipole correction) then relaxed it for up to 12 steps, towards 0.12 eV/Å. Atoms tagged 0 stayed where the potentials put them, and those tagged 2 moved as one body. A threshold shift is the vacuum step of a blank, which is the same stack with a layer of HfO₂, less this stack's. The learned potential is poor for open 4f shells, so it melted Y in place of Gd, and only the DFT relaxation tells the two apart. There Gd is trivalent, with its 4f electrons held in the core, so their levels are left out of the gap. Our DFT code has no PAW file of Eu, Gd or Yb with 4f in the core, so VASP calculated these cells. The undoped ones are our DFT code's.", "check_against_measurements": "This method missed its check: for six elements, differences between mean shifts were 0.32 V off, where 0.25 was allowed and predicting no change gives 0.44. That supports a large change's direction, and not its size. The other quantities are unchecked. No measured shift was compared for Ca. Measured with Gd alone, in other stacks: about −0.35 V from a cap of unknown dose, though +0.11 V without the gate's silicon overlayer (Caraveo-Frescas et al., Applied Physics Letters, 2012).", "limits": "There is no silicon channel, gate metal or fixed charge, and the layer was put at the interface by hand. The potentials have no explicit long-range electrostatics. PET-MAD's energies favour large dipoles more than r²SCAN's do, so it probably exaggerates differences between layers. The slab's free faces can set its gap. The melt's height is fixed by an assumed volume for each oxide, which the added thickness mostly repeats.", "note": "This is one small glass. Its step scatters from glass to glass by 0.6 to 1.2 V, depending on the layer, so only the mean of many is a prediction. A state's shares are of its weight inside VASP's PAW spheres, and another division would give other shares.", "zero_of_the_shifts": "The blank only adds HfO₂ to HfO₂, which should shift nothing, yet its vacuum step lies 0.26 ± 0.05 V from that of the stack with no layer, for an unknown cause. So the zero of these shifts is unsure by about that much, and those from the blank were mostly more negative than the measured ones.", "threshold_shift_of_all_cells_V": {"mean": -0.67, "standard_error": 0.079, "cells": 127, "mean_from_the_stack_with_no_layer": -0.409}, "r2SCAN": {"vacuum_step_hafnia_less_silica_eV": -0.363, "slab_gap_eV": 4.453, "highest_filled_state_shares": {"Si": 0.0, "O": 0.94, "Hf": 0.06, "Gd": 0.0, "Ca": 0.0}, "lowest_empty_state_shares": {"Si": 0.01, "O": 0.14, "Hf": 0.79, "Gd": 0.06, "Ca": 0.0}, "threshold_shift_V": -1.416, "largest_force_left_eV_per_angstrom": 0.117, "dopants": {"Ca": {"effective_coordination_number": 4.17, "oxygen_bond_angstrom": 2.312, "share_of_its_oxygens_on_Si": 0.9, "share_of_its_oxygens_on_Hf": 0.1}, "Gd": {"effective_coordination_number": 5.76, "oxygen_bond_angstrom": 2.332, "share_of_its_oxygens_on_Si": 0.57, "share_of_its_oxygens_on_Hf": 0.5}}, "Si_O_Si_bridges": 39, "oxygens_on_one_Si": 18, "O_O_bonds": 0}, "structure_from_the_learned_potentials": {"cell_angstrom": [10.5, 10.5, 29.0], "elements": "Si O O Si O O O O O O O O O O Si O O O O Si O Si O Si O O O Si O O Si O Si Si O O O O O Si O O Si Si Si Si Si O O O O O O Si Si O O O Si Si Si Si O O O O O O Si Si O O O O O Hf O O Hf Hf O O O Hf Hf O Hf O Hf O O Hf O O O O O O O O O O Hf Hf O Hf O Hf Hf Hf O O Hf O O O O O O O O Hf O O O O O O Hf O O Hf O Hf Hf O Hf O Hf Hf Hf O O O Gd O O Ca Gd Ca Gd O O O O O O O Gd O Gd O Gd", "tags": "0110000011001011011111110101001001100110111010111110011011000011000001101222211212122212221112222212212111211111211122111211212112221111222121221111111111111111111", "positions_angstrom": [[5.218, 5.362, 7.92], [6.642, 5.449, 11.601], [10.252, 2.031, 9.058], [4.324, 3.213, 6.031], [1.137, 1.319, 5.847], [6.629, 0.207, 6.05], [0.399, 10.289, 8.001], [4.559, 6.758, 7.361], [2.112, 2.83, 10.292], [1.134, 1.395, 15.513], [2.836, 3.386, 5.39], [2.194, 7.564, 6.577], [0.791, 8.424, 9.966], [7.838, 1.337, 8.167], [1.015, 3.028, 9.156], [8.693, 6.127, 9.896], [4.456, 1.588, 6.16], [8.849, 9.342, 9.482], [7.692, 7.87, 11.478], [7.191, 3.345, 14.55], [5.17, 5.192, 9.512], [4.712, 9.558, 9.363], [0.178, 2.609, 13.21], [7.134, 1.487, 11.813], [0.028, 6.51, 5.429], [7.17, 10.3, 11.592], [10.154, 7.907, 7.582], [8.019, 6.276, 11.366], [5.563, 3.87, 5.155], [4.366, 4.037, 7.454], [9.066, 5.833, 14.063], [4.326, 9.26, 6.209], [7.028, 4.199, 5.857], [9.32, 4.939, 9.026], [8.235, 7.803, 16.664], [3.38, 8.829, 8.573], [7.637, 2.713, 6.065], [6.2, 8.828, 9.569], [8.376, 1.818, 10.83], [1.472, 2.885, 6.126], [9.11, 5.702, 12.436], [8.484, 10.024, 15.308], [7.852, 8.489, 15.228], [0.607, 7.782, 6.259], [1.63, 5.995, 14.387], [0.201, 0.11, 6.38], [7.57, 9.133, 10.428], [4.114, 4.328, 11.697], [8.299, 4.533, 14.662], [5.724, 2.045, 11.304], [4.179, 9.938, 10.802], [1.792, 2.91, 7.717], [9.182, 0.542, 6.068], [5.048, 5.574, 11.174], [8.663, 2.159, 9.297], [9.522, 5.233, 7.478], [8.263, 3.718, 9.125], [2.582, 2.111, 13.213], [10.381, 8.952, 8.814], [7.81, 1.194, 6.565], [5.103, 0.162, 6.602], [3.623, 8.076, 7.148], [0.307, 4.479, 9.578], [7.379, 2.29, 13.262], [5.194, 0.178, 8.209], [0.514, 9.245, 5.545], [6.644, 5.122, 7.152], [0.252, 3.848, 5.653], [9.777, 5.136, 5.891], [1.174, 1.5, 13.815], [1.578, 6.119, 12.778], [8.309, 4.967, 5.169], [10.441, 2.192, 19.848], [5.461, 8.475, 22.02], [5.462, 5.756, 21.836], [1.964, 7.011, 23.417], [1.963, 5.757, 21.836], [4.498, 1.214, 18.146], [8.813, 5.678, 19.765], [5.459, 1.755, 23.409], [7.342, 9.73, 20.183], [3.709, 0.462, 23.774], [7.263, 1.645, 19.151], [7.21, 9.593, 22.306], [0.211, 4.348, 22.323], [1.958, 3.23, 22.027], [2.183, 9.23, 14.816], [7.208, 2.902, 23.843], [8.958, 1.755, 23.412], [8.961, 3.234, 22.03], [5.745, 4.052, 14.499], [2.858, 1.367, 16.945], [7.224, 4.382, 20.164], [7.21, 8.157, 23.839], [1.954, 0.507, 21.822], [8.965, 5.762, 21.842], [8.958, 0.508, 21.823], [1.963, 8.477, 22.019], [3.686, 4.609, 20.252], [0.209, 2.902, 23.845], [5.459, 0.504, 21.822], [0.518, 9.136, 16.149], [3.711, 4.345, 22.316], [5.44, 5.329, 19.472], [1.771, 7.791, 18.961], [7.549, 3.089, 17.81], [3.712, 8.159, 23.838], [2.213, 5.88, 19.435], [9.132, 0.757, 19.761], [0.333, 3.447, 18.369], [6.893, 6.8, 19.318], [2.24, 3.142, 17.676], [5.462, 7.009, 23.418], [5.844, 4.17, 17.831], [3.833, 9.761, 20.13], [9.536, 2.131, 17.384], [7.208, 0.461, 23.778], [3.714, 5.714, 23.79], [8.457, 7.33, 14.236], [6.308, 8.737, 14.838], [2.003, 7.228, 15.367], [3.712, 9.594, 22.302], [4.134, 2.298, 15.693], [1.145, 5.398, 17.827], [7.212, 5.714, 23.796], [9.448, 7.344, 18.942], [8.962, 8.48, 22.028], [0.059, 9.8, 20.265], [7.712, 8.48, 18.53], [5.461, 3.229, 22.024], [0.219, 5.715, 23.799], [1.958, 1.755, 23.41], [0.248, 4.808, 20.101], [5.55, 0.232, 19.475], [9.978, 0.294, 16.436], [9.073, 10.072, 18.096], [0.213, 9.596, 22.304], [0.206, 0.46, 23.779], [8.964, 7.012, 23.424], [1.887, 9.666, 19.544], [7.211, 4.348, 22.321], [10.494, 5.823, 14.871], [3.709, 2.903, 23.839], [0.216, 8.158, 23.838], [1.674, 3.914, 12.244], [8.972, 4.518, 18.085], [4.518, 7.044, 11.417], [2.376, 8.024, 11.371], [5.666, 0.253, 15.828], [4.32, 2.799, 9.813], [3.915, 4.376, 16.444], [1.101, 10.4, 13.529], [3.914, 5.981, 18.227], [3.302, 8.649, 13.352], [1.461, 0.318, 18.044], [2.523, 4.696, 14.732], [6.127, 9.599, 17.88], [3.498, 10.106, 15.988], [4.643, 2.519, 13.352], [7.215, 2.394, 15.917], [5.267, 9.083, 12.708], [5.305, 0.5, 13.733], [0.151, 7.192, 17.032]]}, "structure_after_r2SCAN": {"cell_angstrom": [10.5, 10.5, 29.0], "elements": "Si O O Si O O O O O O O O O O Si O O O O Si O Si O Si O O O Si O O Si O Si Si O O O O O Si O O Si Si Si Si Si O O O O O O Si Si O O O Si Si Si Si O O O O O O Si Si O O O O O Hf O O Hf Hf O O O Hf Hf O Hf O Hf O O Hf O O O O O O O O O O Hf Hf O Hf O Hf Hf Hf O O Hf O O O O O O O O Hf O O O O O O Hf O O Hf O Hf Hf O Hf O Hf Hf Hf O O O Gd O O Ca Gd Ca Gd O O O O O O O Gd O Gd O Gd", "tags": "0110000011001011011111110101001001100110111010111110011011000011000001101222211212122212221112222212212111211111211122111211212112221111222121221111111111111111111", "positions_angstrom": [[5.218, 5.362, 7.92], [6.66, 5.405, 11.587], [10.246, 2.02, 9.02], [4.324, 3.213, 6.031], [1.137, 1.319, 5.847], [6.629, 0.207, 6.05], [0.399, 10.289, 8.001], [4.559, 6.758, 7.361], [2.125, 2.762, 10.247], [1.223, 1.225, 15.35], [2.836, 3.386, 5.39], [2.194, 7.564, 6.577], [0.781, 8.41, 9.956], [7.838, 1.337, 8.167], [1.012, 3.0, 9.142], [8.676, 6.136, 9.825], [4.456, 1.588, 6.16], [8.849, 9.32, 9.437], [7.684, 7.824, 11.431], [7.208, 3.329, 14.49], [5.21, 5.162, 9.493], [4.717, 9.556, 9.353], [0.184, 2.474, 13.129], [7.146, 1.43, 11.778], [0.028, 6.51, 5.429], [7.218, 10.256, 11.538], [10.154, 7.907, 7.582], [8.026, 6.232, 11.308], [5.563, 3.87, 5.155], [4.366, 4.037, 7.454], [9.133, 5.755, 13.918], [4.326, 9.26, 6.209], [7.028, 4.199, 5.857], [9.325, 4.921, 9.017], [8.306, 7.632, 16.46], [3.38, 8.829, 8.573], [7.637, 2.713, 6.065], [6.196, 8.81, 9.55], [8.414, 1.772, 10.825], [1.472, 2.885, 6.126], [9.157, 5.586, 12.297], [8.498, 9.916, 15.136], [7.91, 8.363, 15.056], [0.607, 7.782, 6.259], [1.71, 5.943, 14.193], [0.201, 0.11, 6.38], [7.585, 9.1, 10.389], [4.147, 4.26, 11.627], [8.324, 4.514, 14.566], [5.769, 1.982, 11.18], [4.173, 9.934, 10.782], [1.792, 2.91, 7.717], [9.182, 0.542, 6.068], [5.072, 5.515, 11.138], [8.664, 2.143, 9.301], [9.522, 5.233, 7.478], [8.266, 3.705, 9.14], [2.593, 1.954, 13.028], [10.381, 8.952, 8.814], [7.81, 1.194, 6.565], [5.103, 0.162, 6.602], [3.623, 8.076, 7.148], [0.312, 4.452, 9.576], [7.374, 2.308, 13.184], [5.194, 0.178, 8.209], [0.514, 9.245, 5.545], [6.644, 5.122, 7.152], [0.252, 3.848, 5.653], [9.777, 5.136, 5.891], [1.207, 1.345, 13.652], [1.616, 6.137, 12.6], [8.309, 4.967, 5.169], [10.606, 2.019, 19.64], [5.592, 8.26, 21.723], [5.593, 5.541, 21.539], [2.095, 6.796, 23.121], [2.094, 5.542, 21.539], [4.653, 1.033, 17.905], [8.924, 5.516, 19.504], [5.59, 1.54, 23.112], [7.469, 9.534, 19.932], [3.84, 0.247, 23.477], [7.377, 1.442, 18.959], [7.341, 9.378, 22.009], [0.342, 4.133, 22.026], [2.089, 3.016, 21.73], [2.233, 9.144, 14.679], [7.339, 2.688, 23.546], [9.089, 1.54, 23.115], [9.092, 3.019, 21.734], [5.751, 4.033, 14.465], [2.972, 1.223, 16.783], [7.364, 4.154, 19.838], [7.341, 7.942, 23.543], [2.085, 0.292, 21.526], [9.096, 5.547, 21.545], [9.089, 0.294, 21.526], [2.094, 8.262, 21.722], [3.809, 4.398, 19.972], [0.34, 2.687, 23.548], [5.59, 0.29, 21.525], [0.542, 9.001, 15.91], [3.842, 4.13, 22.019], [5.544, 5.189, 19.243], [1.871, 7.611, 18.739], [7.629, 2.988, 17.739], [3.844, 7.944, 23.542], [2.338, 5.707, 19.205], [9.288, 0.596, 19.483], [0.442, 3.28, 18.161], [7.044, 6.61, 19.118], [2.335, 2.957, 17.525], [5.593, 6.794, 23.122], [5.916, 4.032, 17.625], [3.972, 9.552, 19.867], [9.605, 1.927, 17.274], [7.339, 0.246, 23.482], [3.845, 5.499, 23.494], [8.555, 7.268, 14.026], [6.354, 8.571, 14.706], [2.133, 7.12, 15.209], [3.843, 9.379, 22.005], [4.177, 2.196, 15.517], [1.335, 5.217, 17.575], [7.343, 5.499, 23.499], [9.557, 7.185, 18.738], [9.093, 8.265, 21.731], [0.181, 9.614, 19.99], [7.826, 8.3, 18.322], [5.592, 3.015, 21.727], [0.35, 5.5, 23.502], [2.089, 1.54, 23.114], [0.371, 4.639, 19.828], [5.683, 0.04, 19.243], [10.031, 0.157, 16.221], [9.182, 9.87, 17.857], [0.344, 9.381, 22.007], [0.337, 0.246, 23.482], [9.095, 6.797, 23.127], [2.018, 9.486, 19.324], [7.342, 4.133, 22.024], [10.58, 5.735, 14.687], [3.84, 2.688, 23.543], [0.347, 7.943, 23.541], [1.646, 3.853, 12.178], [9.113, 4.381, 17.828], [4.541, 6.988, 11.346], [2.423, 8.03, 11.279], [5.796, 0.168, 15.702], [4.328, 2.73, 9.733], [4.0, 4.314, 16.225], [1.109, 10.247, 13.358], [4.062, 5.924, 18.066], [3.362, 8.574, 13.247], [1.591, 0.11, 17.822], [2.547, 4.579, 14.446], [6.237, 9.392, 17.681], [3.598, 10.004, 15.779], [4.656, 2.451, 13.24], [7.288, 2.349, 15.821], [5.356, 8.944, 12.619], [5.468, 0.44, 13.571], [0.269, 7.043, 16.851]]}, "run_times": ["melt and quench of 2 cells with the learned potential PET-MAD, 64 runs (163 atoms): 2,271 to 5,568 s each on 4 vCPUs (AMD EPYC, Intel Xeon).", "r²SCAN relaxation in VASP, 127 runs (163 atoms): 936 to 10,244 s each on 16 vCPUs (AMD EPYC, Intel Xeon).", "HSE06 single point in VASP, 4 runs (163 atoms): 1,462 to 2,427 s each on 16 vCPUs (AMD EPYC, Intel Xeon)."]}